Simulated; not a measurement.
{"formula": "C7H5CuN6S", "space_group": "P2_1/c", "property": "spin–orbit splittings at the band edges", "method": {"name": "r²SCAN with spin–orbit coupling", "program": "dft", "known_error": "In our tests on 11 semiconductors with no atom heavier than tellurium, r²SCAN's split-off energies were typically 5% under the measured ones (in Carrier and Wei, arXiv:cond-mat/0403409), while its gaps are usually too narrow, and its spin splittings have had only one test against measurement (Sakano et al., arXiv:1205.3005)."}, "notes": ["The bands, and so the gap, were made self-consistent with spin–orbit coupling, with no atom moved.", "The crystal has an inversion, which with time reversal keeps every level twofold, so no band's spins are split.", "Coordinates of k are in the reciprocal axes of the conventional cell.", "The remaining notes are on the crystal's structure and ground state.", "r²SCAN+rVV10 puts Cu's and Ag's filled d levels too high, so such a compound's gap is typically 0.6 to 1.1 eV too narrow, and can close."], "structure": {"cell": {"a": 5.622, "b": 17.792, "c": 8.945, "beta": 102.05}, "sites": [["Cu", "4e", 0.159, 0.028, 0.3503], ["C", "4e", 0.084, 0.1752, 0.521], ["C", "4e", 0.2078, 0.1951, 0.9776], ["C", "4e", 0.2317, 0.2274, 0.4561], ["C", "4e", 0.3483, 0.1456, 0.9157], ["C", "4e", 0.384, 0.5381, 0.283], ["C", "4e", 0.4027, 0.2024, 0.3739], ["C", "4e", 0.4613, 0.7458, 0.6855], ["N", "4e", 0.0641, 0.6972, 0.8877], ["N", "4e", 0.0783, 0.5763, 0.9121], ["N", "4e", 0.0777, 0.0997, 0.5039], ["N", "4e", 0.1615, 0.6348, 0.8478], ["N", "4e", 0.4488, 0.0265, 0.2737], ["N", "4e", 0.4923, 0.6719, 0.6648], ["H", "4e", 0.0783, 0.1738, 0.0413], ["H", "4e", 0.3858, 0.6366, 0.7158], ["H", "4e", 0.326, 0.7396, 0.2509], ["H", "4e", 0.3354, 0.0852, 0.9262], ["H", "4e", 0.4295, 0.1431, 0.3568], ["S", "4e", 0.1526, 0.5527, 0.3638]], "relaxed_in": "r²SCAN+rVV10", "starting_structure": "a measured one from the Crystallography Open Database"}, "values": {"r²SCAN_gap_without_the_coupling_eV": 0.77, "r²SCAN_gap_with_the_coupling_eV": 0.76, "valence_top_at": "near k = (0.5, 0.17, 0)", "conduction_bottom_at": "near k = (0.29, 0, −0.5)", "valence_spin_splitting_meV": 0, "valence_spin_splitting_coefficient_α_eV_Å": 0, "conduction_spin_splitting_meV": 0, "conduction_spin_splitting_coefficient_α_eV_Å": 0}, "ground_state": {"method": "r²SCAN+rVV10", "program": "dft", "energy_above_hull_meV_per_atom": 270, "magnetic_order": "none"}, "notes_on_the_results": {"notes": ["Without the coupling, neither edge is a threefold level that lies clear of the other bands, so no split-off energy is given.", "The remaining notes are on the crystal's structure and ground state.", "Its volume ends 5% smaller than in the measured structure from which it began. The calculation leaves out thermal and zero-point expansion."]}, "run_times": {"this_property": ["r²SCAN single point, 2 runs (80 atoms): 11 s (12 k-points) and 27 s (56 k-points) on 16 vCPUs (AMD EPYC).", "r²SCAN single point with band energies, 3 runs (80 atoms, 30 k-points): from 38 s (bands at 45 k-points) to 77 s (bands at 80 k-points) on 16 vCPUs (AMD EPYC), summing to 2.7 min.", "r²SCAN+SOC single point with band energies (80 atoms, 20 k-points, with a search for the band edges over many further k-points): 78 s on 16 vCPUs (AMD EPYC).", "Together these used 74 vCPU-minutes."]}}